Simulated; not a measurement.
{"formula": "LaB3O6", "space_group": "C2/c", "property": "point defect", "of": {"defect": "Mg on La's site"}, "method": {"name": "HSE06 supercell at one k-point, with the atoms held where r²SCAN left them after a search in PBEsol, and corrected for its size", "program": "VASP 6.6.1, with our DFT code for the band gap and the permittivities, and pydefect 0.10.1 for the correction", "known_error": "Only two deep acceptors' levels were checked, which were 0.06 and 0.13 eV deeper than measured; it binds localised holes less deeply than our study in r²SCAN, by up to 2 eV in the widest gaps."}, "notes": ["Charges from +1 to −1 were calculated, in a supercell of 80 atoms whose images lie 9.9 Å apart. There, at one mean-value k-point, away from Γ, VASP relaxed nine defect structures with PBEsol, and then, with r²SCAN, the best at each charge that the defect held. A relaxation stops, often at its first step in the second functional, once it is predicted to gain under 4 meV more in the first or 8 meV in the second, and that gain is counted. One that runs out of steps may have up to 50 meV left. The size correction (after Kumagai and Oba) uses a static permittivity of 8.1 to 9.5 by axis.", "Only the nearest neighbours are listed, so longer bonds may be left out.", "The remaining notes are on the crystal's structure and ground state.", "The gap in r²SCAN is typically 20 to 30% too narrow, by our tests."], "caution": "Some of these results are doubtful; see the notes after them.", "values": {"host_band_gap_eV": 7.39, "stable_charges": [0, -1], "further_charges_may_be_stable": true, "transition_levels": [{"charges": "0/-1", "above_valence_band_eV": 0.89, "below_conduction_band_eV": 6.5}]}, "structure": {"cell": {"a": 9.943, "b": 8.177, "c": 6.515, "beta": 127.09}, "sites": [["La", "4e", 0, 0.1994, 0.25], ["B", "4e", 0, 0.7784, 0.25], ["B", "8f", 0.2264, 0.4304, 0.08], ["O", "8f", 0.1029, 0.3123, 0.9893], ["O", "8f", 0.1062, 0.1142, 0.7163], ["O", "8f", 0.2012, 0.4162, 0.4957]], "relaxed_in": "r²SCAN", "starting_structure": "a measured one from the Crystallography Open Database"}, "ground_state": {"method": "r²SCAN", "program": "our DFT code", "energy_above_hull_meV_per_atom": 7, "magnetic_order": "none"}, "notes_on_the_results": {"notes": ["VASP then ran HSE06 on two of the defect's structures and on the perfect cell, with the atoms held. Those are the states that were stable in r²SCAN or might become so, and the hybrid hasn't tested any other charge. The valence-band top is the perfect cell's highest level, moved by r²SCAN's step from its k-point to the true top, and the gap of 7.4 eV is HSE06's by our DFT code.", "As the Fermi level rises through the gap, the defect's charge goes from 0 to −1. (0/−1) lies 0.89 eV above the valence-band top and 6.50 eV below the conduction-band bottom. No positive state was found to be stable in the gap (but no starting structure put a second hole into the first one's distortion).", "Counting from the valence-band top, the study from r²SCAN's energies, in the same gap, has (0/−1) at 1.69 eV. That study's energy at a charge of 0 isn't plain r²SCAN's, whose self-interaction tends to spread a carrier. The trapped hole's energy is taken from its orbital, as calculated in the same structure without that carrier.", "At a charge of −1, it has 5 O at 2.00 to 2.55 Å, where La had 10 O at 2.42 to 2.83 Å (of which 5 O are now 2.84 to 3.58 Å away), and lies 0.7 Å off the site. At a charge of 0, with one unpaired electron and 75% of the atoms' spin on one O, it has 5 O at 1.95 to 2.39 Å, where La had 10 O at 2.42 to 2.83 Å (of which 5 O are now 2.97 to 3.47 Å away), and lies 0.7 Å off the site.", "With self-interaction taken out, the study in r²SCAN traps a hole 1.69 eV from the valence-band top, at a charge of 0. Methods can differ by half an eV or more on such a carrier, even on one structure.", "Much of the conduction-band bottom lies on La, whose 4f levels r²SCAN misplaces, so the defect's levels are less sure than usual.", "HSE06 often makes so wide a gap too narrow, by a few tenths of an eV or, in the widest, by over 2 eV, so levels may lie further from one edge or both than is given, and one just inside the true gap may be missed.", "Another form of this crystal is 5 meV per atom lower, so this one may be unstable to a distortion that this supercell can't hold."]}, "run_times": {"this_property": ["Our DFT code, r²SCAN single point (20 atoms, 48 k-points): 12 s on 4 vCPUs (AMD EPYC).", "Our DFT code, HSE06 single point with band energies (20 atoms, 3×3×3 k-mesh, bands at 2 k-points): 50 s on 16 vCPUs (AMD EPYC).", "Our DFT code, r²SCAN single point with band energies (20 atoms, 100 k-points, bands at 4 k-points): 13 s on 4 vCPUs (AMD EPYC).", "Our DFT code, r²SCAN DFPT Γ-point phonons, permittivity and Born charges with their ground state (20 atoms, 48 k-points, further k-points of its own for the field's response): 25 s on 16 vCPUs (AMD EPYC).", "pydefect, finite-size charge corrections, 17 runs: 2 to 4 s each on 4 vCPUs (AMD EPYC), summing to 47 s.", "Its runs, timed or not, include those on the perfect crystal, and the semilocal search for the defect's structures."]}}